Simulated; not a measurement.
{"formula": "PrCuSn", "space_group": "P6_3/mmc", "property": "orbital make-up of the electronic states", "method": {"name": "r²SCAN, with Löwdin's projections of the states", "program": "our DFT code", "known_error": "In our tests on 61 crystals, our DFT code and VASP agreed within 0.05 eV on a centre and 1 point on a share nine times in ten, but another choice of orbitals often changes a share by 10 to 60% of itself, and typically moves a centre by 0.1 eV, or by 0.3 for an early metal's d and 0.7 for a metal's p."}, "notes": ["Our DFT code projects the states on free atoms' orbitals, made orthogonal by Löwdin's method, and our own script averages over energy, so counts and shares are approximate.", "A shell's centre is the mean energy of the middle 80% of its filled states, over all its element's atoms, and its marks are the means around their 10% and 90% points. Its count includes its share of the bonds, so a formally empty shell has one too.", "Energies are from the Fermi level, and states are counted down to −12 eV, or −17 for Pr 5d, Sn 5s and Sn 5p. A shell may have gaps between its marks, so its centre is a mean and needn't be a level. Weight in a distant band can pull a mark far out, and the centre too.", "Densities of states are of both spins, and are converged to about 5%, except beside narrow peaks and in dips. Those at the Fermi level are averaged over about 0.1 eV, so beside a steep edge they take in its tail.", "The rest of the states lies in shells that aren't named, such as most elements' outer s, or in no orbital, as between the atoms. Most metals' empty p shells aren't projected on, so their neighbours' counts and shares take in part of that weight.", "The d shell of Pr is wide enough to take in part of the neighbours' states, so its weight in the filled states and at the Fermi level can be too high.", "These states are calculated without spin–orbit coupling, which would split Sn 5p.", "The remaining notes are on the crystal's structure and ground state.", "Pr is calculated as trivalent, with its 4f electrons held in the core, so their moment and levels are left out. Its PAW file is pslibrary's, regenerated with an added f projector that was set by agreement with VASP.", "The ground state's values with spin–orbit coupling are our DFT code's without it, plus the changes that VASP finds in r²SCAN, since our DFT code can't add it with our PAW files that hold 4f electrons in the core."], "structure": {"cell": {"a": 4.532, "c": 8.159}, "sites": [["Pr", "2a", 0, 0, 0], ["Cu", "2c", "1/3", "2/3", 0.25], ["Sn", "2d", "1/3", "2/3", 0.75]], "relaxed_in": "r²SCAN", "starting_structure": "a calculated one from the Materials Project"}, "values": {"filled_shells": {"Pr 5d": {"electrons_per_atom": 2.1, "centre_eV": -2.23, "lower_mark_eV": -6.3, "upper_mark_eV": -0.6}, "Cu 3d": {"electrons_per_atom": 9.7, "centre_eV": -3.07, "lower_mark_eV": -3.6, "upper_mark_eV": -2.4}, "Sn 5s": {"electrons_per_atom": 1.4, "centre_eV": -7.69, "lower_mark_eV": -8.4, "upper_mark_eV": -4.6}, "Sn 5p": {"electrons_per_atom": 3.3, "centre_eV": -2.2, "lower_mark_eV": -4.3, "upper_mark_eV": -0.7}}, "states_at_the_fermi_level_per_eV_per_atom": 0.25, "mean_states_per_eV_per_atom_in_ranges_from_the_fermi_level": {"−1.5 to 0 eV": 0.61, "−0.3 to 0 eV": 0.16, "0 to 0.3 eV": 0.66, "0 to 1.5 eV": 0.46}, "shares_at_the_fermi_level_percent": {"Pr 5d": 67, "Sn 5p": 16, "Cu 3d": 9, "Sn 5s": 1, "the rest": 8}, "states_at_the_fermi_level_per_eV_per_atom_of_its_element": {"Pr 5d": 0.49, "Cu 3d": 0.063, "Sn 5s": 0.004, "Sn 5p": 0.12}}, "ground_state": {"method": "r²SCAN", "program": "our DFT code", "energy_above_hull_meV_per_atom": 0, "magnetic_order_without_4f_moments": "none"}, "notes_on_the_results": {"notes": ["Within 1.5 eV of the Fermi level the density of states, per eV and atom and averaged over about 0.1 eV, is highest (1.46) at −0.85 eV. It stays above half of that from −1.13 to −0.68 eV. Within 1.5 eV of the Fermi level it is lowest (0.15) at −0.20 eV."]}, "run_times": {"this_property": ["Our DFT code, r²SCAN single point with density of states (6 atoms, 405 k-points, 2,312-point k-mesh for the density of states): 33 s on 4 vCPUs (AMD EPYC)."]}}